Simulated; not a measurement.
{"film": "amorphous InGaZnO₄ (cooled at 3 K/ps)", "defect": "an oxygen vacancy", "method": "Plane-wave PAW DFT in VASP 6.6.1, with the potentials In_d, Ga_d_GW, Zn, O and H, at 450 eV, in a periodic amorphous cell of about 72 metal atoms, made self-consistent at the one k-point (¼, ¼, ¼). Each run begins with a rough one in PBEsol, which in a charged cell gives a BRMIX warning, as it starts from neutral atoms. Every run is a single point at a structure that r²SCAN relaxed in our DFT code, in a cell that a learned potential had quenched. A defect's structure is a minimum from a search about one site. It needn't be the lowest there, nor its charge the stable one. The cell has one defect for about 100 O, and a uniform background cancels any charge. Its O are matched to the perfect film's by the least movement, which also names any vacant site, and a distance from the defect is from the nearest of that site and its H. r²SCAN and LAK are meta-GGAs, and HSE06 is a screened hybrid. A shift is a core electron's binding energy, as XPS sees it, less its element's mean in the perfect cell. An initial-state shift has no hole, and is that of the depth of r²SCAN's 1s level, for the metals too. A shift with the hole comes from the cost in total energy of taking an electron from one atom's O 1s, In 3d, Ga 2p or Zn 2p shell and out of the cell, while the valence electrons relax, without spin, and the atoms and the other core electrons are held. That cost less the 1s level's depth is set against its mean over eight O, or two atoms of that metal, drawn at random from the perfect cell, and the difference is added to the initial-state shift. A defect's cell is aligned with the perfect one on the levels of the half of the atoms that lie furthest from the defect. The atoms described are any hydroxyl's O, the nearest metal to any H on metal and, where electrons are trapped, the nearby metal or pair of metals whose spheres gain most s electrons in r²SCAN. Beside an H, those must also match the metals that hold the electrons in our DFT code. If that leaves no O or no metal, the most changed one is added, which is that within 4 Å whose 1s level the defect moves most, up or down. In, Ga and Zn count as bonded to O within 2.65, 2.35 and 2.5 Å, and to H within 2.45, 2.2 and 2.25, and H to O within 1.3.", "film's_making": "The film is modelled by 8 cubic, periodic and stoichiometric cells of 168 atoms, with no surface and no hydrogen of their own. A learned potential cooled each from a melt, at 3 K/ps from 1,900 to 700 K, at no pressure. r²SCAN relaxed the cells to zero pressure, though a cube keeps a shear stress of about 1 GPa, and aged them: it put a vacancy (neutral, and +2) or a proton at each O, or a hydride beside each metal atom, relaxed, undid that and relaxed again, and kept any form that was over 0.04 eV lower with no O–O or metal–metal bond. A wider search can still find lower ones. A sputtered or ALD film isn't made so, and its structure may differ.", "known_errors": "An initial-state shift can have the wrong sign beside a defect: in our first 450 or so defects, r²SCAN's hole added 0.4 to 1.0 eV at a hydroxyl, and took 0.3 to 1.0 eV from a metal with trapped electrons, 0.2 ± 0.1 from a hydride's metal and 0.1 ± 0.2 from an O beside a vacancy. Beside a charged defect that was alone, with no free carriers, the shifts would be roughly 0.2 eV higher for each positive charge and lower for each negative one, which can be 100% of them, and that isn't added. The few drawn atoms leave the zero of the shifts with a hole unsure by about 0.04 eV, or 8% of a shift of 0.5 eV. In five defects' cells, a cutoff of 600 eV or four k-points moved r²SCAN's shifts by at most 0.01 eV, or 2% of their mean size. Between gases, such shifts were within about 5% of those of PySCF with all electrons, though each metal had only two or three gases. No larger cell was tried, and no second code has repeated a film.", "lab_check": "Against hydroxyls' measured O 1s shifts in eight crystalline hydroxides and oxyhydroxides, r²SCAN's were 14% (0.16 eV) off on average, mostly too small, which passes our bar of 25%. LAK's and HSE06's were 12% off. In amorphous InGaZnO₄, ZnGa₂O₄ and ZnAl₂O₄, seven separations of O 1s from a metal's line, less the same in that metal's own oxide, were 92% (0.23 eV) off in r²SCAN, which misses that bar, though the sources themselves scatter by 0.1 to 0.3 eV. The shifts of metal–metal bonds in GaSe and InSe had the right sign and were 33% too small, but are too few for a test. No shift at a vacancy or a hydride was checked.", "series": "XPS shifts: oxygen vacancies in amorphous InGaZnO₄ (cooled at 3 K/ps)", "cell": {"name": "cell 5, site 127", "atoms_with_no_defect": "In24 Ga24 Zn24 O96", "side_Å": 12.88, "film's_density_g/cm³": 5.88}, "charge": "0", "metals_about_the_vacant_site_in_the_perfect_film": "In2Zn", "atoms_within_4_Å_of_the_defect_or_described_below,_by_their_numbers_in_this_cell,_xyz_in_Å": "the vacant site: 0.00 0.00 0.00; Zn 52: -1.52 0.58 0.17; In 17: 0.30 -1.17 1.41; In 8: 0.77 -0.80 -1.52; O 133: 0.96 -2.63 -0.14; O 103: -1.73 0.97 2.07; O 128: 0.92 0.57 2.75; O 163: 0.32 0.84 -2.83; O 123: -1.33 -1.87 -2.01; O 114: -0.15 2.91 0.94; O 89: -1.86 2.08 -1.25; O 122: -1.47 -2.19 1.85; O 76: 2.94 -0.41 -1.26; O 156: 2.59 1.88 0.58; Ga 28: -0.25 2.03 2.61; O 110: -3.51 0.25 -0.08; Zn 50: -3.03 -1.28 -1.38; Ga 35: 1.65 3.38 0.85; Ga 44: -1.61 3.50 -0.08; Ga 24: 3.51 1.35 -0.94; O 102: 1.71 -2.04 2.82; Zn 70: -1.34 1.69 -3.24; O 108: 1.17 -2.04 -3.23", "atoms": [{"line": "O 1s of atom 108", "is": "the most changed O within 4 Å", "neighbours_(and_how_many_O_each_metal_has)": "Ga at 1.82 Å (4 O), Zn at 2.04 Å (4 O), In at 2.15 Å (5 O)", "from_the_defect_Å": 4.0, "in_the_perfect_film": "Ga at 1.82 Å (4 O), Zn at 2.03 Å (4 O), In at 2.10 Å (6 O)", "moved_from_there_Å": 0.09, "initial-state_shift_in_r²SCAN_eV": -0.15, "of_which_the_change_from_the_perfect_film_eV": -0.15, "shift_with_the_hole_eV": {"r²SCAN": -0.23, "LAK": -0.23, "HSE06": -0.24}}, {"line": "In 3d of atom 17", "is": "a metal with a share of the trapped electrons", "neighbours": "O at 2.09, 2.18, 2.23 and 2.28 Å; nearest metal Zn at 2.81 Å", "from_the_defect_Å": 1.86, "in_the_perfect_film": "O at 2.04, 2.07, 2.11, 2.21 and 2.28 Å; nearest metal Zn at 3.20 Å", "moved_from_there_Å": 0.19, "s_electrons_gained_in_r²SCAN": 0.07, "initial-state_shift_in_r²SCAN_eV": 0.49, "of_which_the_change_from_the_perfect_film_eV": 0.5, "shift_with_the_hole_eV": {"r²SCAN": -0.06, "LAK": -0.06, "HSE06": -0.08}}], "other_atoms_within_4_Å": {"columns": "the atom (and its neighbours), its distance from the defect in Å, its initial-state shift in r²SCAN, and the change in that from the perfect film, in eV", "rows": ["Zn 52 (3 O, was 4 O) 1.64 1.00 0.93", "In 8 (5 O, was 6 O) 1.89 0.40 0.59", "O 133 (In4) 2.81 0.07 0.05", "O 103 (InGaZn) 2.87 -0.41 0.12", "O 128 (In3Ga) 2.95 0.34 0.04", "O 163 (InGaZn) 2.97 0.15 0.14", "O 123 (In2GaZn) 3.05 0.48 0.06", "O 114 (Ga3) 3.06 0.40 0.07", "O 89 (GaZn3) 3.06 0.30 0.10", "O 122 (InGa2) 3.22 -0.27 -0.04", "O 76 (In2Ga) 3.22 0.05 0.02", "O 156 (InGa2) 3.25 -0.22 0.05", "Ga 28 (5 O, was 4 O) 3.32 0.04 0.04", "O 110 (InZn4) 3.52 0.18 -0.04", "Zn 50 (4 O) 3.57 0.54 -0.01", "Ga 35 (4 O) 3.85 0.27 0.04", "Ga 44 (4 O) 3.86 0.01 0.01", "Ga 24 (4 O) 3.87 -0.55 0.01", "O 102 (InGaZn) 3.88 0.35 -0.07", "Zn 70 (4 O) 3.89 0.18 0.09"]}, "initial-state_shifts_in_r²SCAN_of_the_cell's_95_O": {"mean_change_from_the_perfect_film_of_the_13_within_4_Å_eV": 0.03, "greatest_eV": {"here": 0.79, "at_the_same_sites_in_the_perfect_film": 0.79}, "number_over_+0.8_eV": {"here": 0, "at_the_same_sites_in_the_perfect_film": 0}}, "mean_seconds_for_one_hole_on_16_vCPUs,_with_the_last_two_starting_from_r²SCAN's_orbitals": {"the start in PBEsol": 201, "r²SCAN": 350, "LAK": 391, "HSE06": 2136}, "run_times": ["r²SCAN ground state, with core levels and field gradients, in VASP, 2 runs (167 to 168 atoms): 863 to 937 s each on 16 vCPUs (AMD EPYC).", "single points with a core hole in r²SCAN, then LAK, then HSE06, in VASP, 2 runs (167 atoms): 2,952 to 3,210 s each on 16 vCPUs (Intel Xeon).", "LAK ground state, with core levels and field gradients, in VASP (167 atoms): 653 s on 16 vCPUs (Intel Xeon).", "HSE06 ground state, with core levels and field gradients, in VASP (167 atoms): 4,118 s on 16 vCPUs (AMD EPYC)."]}